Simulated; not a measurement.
{"formula": "Zr3Ru4Sb", "space_group": "R-3m", "property": "surface energy and work function", "of": {"face": "(0 1 -1 2)", "termination": "half a plane of Zr, with 2 Ru at 0.96 Å beneath it as cut"}, "method": {"name": "r²SCAN on a slab", "program": "dft", "known_error": "In our r²SCAN tests, work functions were 0.2 eV too low on average and up to 0.7 (37 faces of 16 crystals), and five elements' mean surface energies within 21% of measurement; compounds' are untested."}, "notes": ["The surface stress is rough: in our test on one face of a metal, it went from 0.8 to 1.9 N/m with the mesh and the thickness.", "The moments are sizes, for each element's outermost atoms, however deep those lie. Each is within a sphere whose radius is about 0.4 of its atom's shortest bond, so a change in that bond at the face changes the value by that alone.", "The cut leaves half of one plane on each side, and a face that ends in a whole plane can have very different values.", "The cut breaks 27.4 Zr–Ru (2.77 to 2.83 Å), 16.4 Ru–Ru (3.23 to 3.30 Å), 10.9 Zr–Sb (3.22 Å), 5.5 Ru–Sb (2.82 Å) and 5.5 Zr–Zr (3.27 Å) bonds per nm², for the two new faces together.", "The slab is bare and stoichiometric. A learned potential (PET-OMat) chose its cut and starting positions, from which r²SCAN relaxed it. A reconstruction may have been missed, and no other thickness was tried.", "The values leave out spin–orbit coupling.", "The remaining notes are on the crystal's structure and ground state.", "The magnetic orders were compared without spin–orbit coupling, which is strong on Ru, and can change which is lowest."], "caution": "Some of these results are doubtful; see the notes after them.", "structure": {"cell": {"a": 4.574, "c": 22.631}, "sites": [["Zr", "3a", 0, 0, 0], ["Zr", "6c", 0, 0, 0.2479], ["Ru", "6c", 0, 0, 0.123], ["Ru", "6c", 0, 0, 0.3744], ["Sb", "3b", 0, 0, 0.5]], "relaxed_in": "r²SCAN", "starting_structure": "a guess, made by putting other elements into another crystal's structure, and relaxing or resizing it with learned potentials", "slab": {"atoms": 24, "thickness_A": 11.2, "surface_cell": {"a": 4.57, "b": 7.99, "gamma": 90.0}}}, "values": {"surface_energy_J_per_m2": 1.92, "work_function_eV": 3.01, "tensile_surface_stress_averaged_over_directions_N_per_m": 1.5, "outer_atoms_move_out_from_slab_middle_A": {"Zr": -0.21}, "moment_within_spheres_of_topmost_atoms_μB": {"Ru": 0.0}, "their_moment_within_spheres_in_the_crystal_μB": {"Ru": 0.29}}, "ground_state": {"method": "r²SCAN", "program": "dft", "energy_above_hull_meV_per_atom": 57, "magnetic_order": "ferromagnetic"}, "notes_on_the_results": {"notes": ["The slab loses the crystal's weak moments, of up to 0.34 μB, so its energy is counted from the crystal without them. A run can lose moments even where they would lower its energy, so a slab with moments may be lower.", "Another cut of this face gives 2.11 J/m², as the mean of its two sides.", "The remaining notes are on the crystal's structure and ground state.", "DFT often gives a metal weak moments that the real one lacks, so this one's may not be real."]}, "run_times": {"this_property": ["The learned potential PET-OMat, first guess at the structure, which DFT may not use (8 atoms): 8 s on 4 vCPUs (AMD EPYC).", "The learned potential PET-OMat, screening and relaxations of candidate slabs, 3 runs (at most 96 atoms): from 46 s (1 face) to 3.0 min (15 faces) on 16 vCPUs, summing to 4.6 min.", "r²SCAN relaxation in a fixed cell, 9 runs (spin-polarised, cell with vacuum): from 23 s (16 atoms, 64 k-points, 5 steps) to 7.4 min (48 atoms, 20 k-points, 5 steps) on 16 vCPUs, summing to 28 min.", "r²SCAN single point, 14 runs: from 22 s (24 atoms, 84 k-points, cell with vacuum) to 5.9 min (24 atoms, 84 k-points, spin-polarised, cell with vacuum) on 16 vCPUs, summing to 28 min.", "Together these used 16 vCPU-hours.", "These runs were for 6 cuts of its faces together."]}}